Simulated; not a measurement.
{"material": "AgZn on Ge(110)", "family": "metallic compounds on silicon and germanium", "design": {"semiconductor": "Ge", "face": "(110)", "contact": "AgZn"}, "name": "AgZn on Ge(110)", "semiconductor": "Ge", "semiconductor_face": "(110)", "contact": "AgZn", "contact_structure": "relaxed from COD 9008800", "contact_space_group": "Pm-3m", "spin": "none, so any magnetic order is left out", "terminating_element": null, "segregated_element": null, "method": "Periodic cells of alternating semiconductor and contact, each with two interfaces and its own orientation of the contact, which takes the strain. The learned potential PET-MAD chose each cell's endings and arrangement. Our DFT code then relaxed all but the semiconductor's middle in r²SCAN (PAW, 480 eV). A barrier joins r²SCAN's Fermi level to the bulk's HSE06 band edges through the electrostatic potential in that middle, with spin–orbit coupling in the valence edge. It and the interface energy are means of the cell's two interfaces. The interface energy is against the bulk semiconductor and the strained contact, whose strain energy is the learned potential's, at the chemical potentials given, which are in the middle of any range that is left free, and against the pure element for any added atoms. That with no reservoir has each cell at the potentials that favour it least, of those that the two crystals allow. A relaxation has settled once its forces are under 0.12 eV/Å and the next step promises under 0.03 eV, or once they are under 0.35 eV/Å and two steps have gained under 0.03 eV.", "check_against_measurements": {"summary": "This method failed its comparison with measurements on such contacts. Against published barriers of 12 compound contacts on Si and Ge, half of them sputtered nitrides and most with one reading, it was 0.30 eV off (root mean square). The difference between two contacts was 0.36 eV off, which is worse than the 0.26 eV of predicting none, and had the right sign in only 7 of 18 pairs that differ by 0.2 eV or more. Three of the nitrides, including the worst miss, had an amorphous layer at the interface, which the calculation lacks, but it fails without them too. SiGe and interface energies are unchecked. So these values are this method's, and aren't known to be a real contact's.", "properties": {}}, "known_limit": "In the comparison with measurements, six of the seven contacts on Ge whose electron barriers were calculated under 0.35 eV measure 0.49 to 0.60 eV. So a low calculated electron barrier on Ge, or a high one for holes, is probably not a real contact's.", "notes": ["every interface is clean and at 0 K; the search lets the outer 3 to 4 Å of each crystal mix, which for a reactive metal can take up most or all of the contact, as that may be only 11 Å thick", "the search is short and can miss the lowest arrangement, and the barriers have no image lowering or band bending", "the k-mesh is shifted to leave out the zone's centre, so states at a band's very edge aren't sampled; a negative barrier means that the Fermi level lies in the band, and its size is rough", "VASP supplied the band edges' small steps from the k-mesh to the true extrema, and the spin–orbit shift"], "caution": "Some of these results are doubtful; see the notes after them.", "electron_barrier_eV": 0.67, "hole_barrier_eV": -0.01, "hse06_band_gap_eV": 0.65, "interface_energy_J_per_m2": 0.79, "interface_energy_with_no_reservoir_J_per_m2": 0.81, "values_are": "means over the cells", "cells_without_a_result": 0, "barrier_standard_error_eV": 0.07, "barrier_standard_error_is": "from the 0.14 eV by which such a contact's cells usually scatter", "chemical_potentials_against_the_elements_eV": {"Ge": 0.0, "Ag": -0.03, "Zn": -0.03}, "cells": [{"contact_face": "(100)", "contact_strains_percent": [4.3, -1.6], "area_angstrom2": 91.1, "formula": "Ag36Ge104Zn47", "electron_barrier_eV": 0.69, "hole_barrier_eV": -0.03, "interface_energy_J_per_m2": 0.77, "k_mesh": [4, 4, 1], "largest_force_eV_per_angstrom": 0.046, "relaxation_settled": true, "thickest_mixed_layer_angstrom": 0.0, "contact_atoms": 83, "contact_atoms_over_3.6_angstrom_from_the_semiconductors": 63, "structure_from_the_learned_potential": {"lattice_angstrom": [[8.027, 5.676, 0.0], [-8.027, 5.676, 0.0], [1.78, -3.164, 41.058]], "species": ["Zn", "Zn", "Zn", "Zn", "Zn", "Zn", "Zn", "Zn", "Zn", "Ag", "Ag", "Ag", "Ag", "Ag", "Ag", "Ag", "Ag", "Ag", "Zn", "Zn", "Zn", "Zn", "Zn", "Zn", "Zn", "Zn", "Zn", "Zn", "Ge", "Ge", "Ge", "Ge", "Ge", "Ge", "Ge", "Ge", "Ge", "Ge", "Ge", "Ge", "Ge", "Ge", "Ge", "Ge", "Ge", "Ge", "Ge", "Ge", "Ge", "Ge", "Ge", "Ge", "Ge", "Ge", "Ge", "Ge", "Ge", "Ge", "Ge", "Ge", "Ge", "Ge", "Ge", "Ge", "Ge", "Ge", "Ge", "Ge", "Ge", "Ge", "Ge", "Ge", "Ge", "Ge", "Ge", "Ge", "Ge", "Ge", "Ge", "Ge", "Ge", "Ge", "Ge", "Ge", "Ge", "Ge", "Ge", "Ge", "Ge", "Ge", "Ge", "Ge", "Ge", "Ge", "Ge", "Ge", "Ge", "Ge", "Ge", "Ge", "Ge", "Ge", "Ge", "Ge", "Ge", "Ge", "Ge", "Ge", "Ge", "Ge", "Ge", "Ge", "Ge", "Ge", "Ge", "Ge", "Ge", "Ge", "Ge", "Ge", "Ge", "Ge", "Ge", "Ge", "Ge", "Ge", "Ge", "Ge", "Ge", "Ge", "Ge", "Ge", "Zn", "Zn", "Zn", "Zn", "Zn", "Zn", "Zn", "Zn", "Zn", "Zn", "Ag", "Ag", "Ag", "Ag", "Ag", "Ag", "Ag", "Ag", "Ag", "Zn", "Zn", "Zn", "Zn", "Zn", "Zn", "Zn", "Zn", "Zn", "Ag", "Ag", "Ag", "Ag", "Ag", "Ag", "Ag", "Ag", "Ag", "Zn", "Zn", "Zn", "Zn", "Zn", "Zn", "Zn", "Zn", "Zn", "Ag", "Ag", "Ag", "Ag", "Ag", "Ag", "Ag", "Ag", "Ag"], "cartesian_positions_angstrom": [[-2.268, 7.298, -17.553], [0.258, 5.464, -17.57], [2.13, 8.074, -17.443], [-4.126, 4.713, -17.445], [3.01, 3.533, -17.498], [-1.568, 2.919, -17.409], [-0.415, 9.872, -17.395], [4.776, 6.096, -17.389], [1.279, 1.017, -17.399], [5.303, 3.799, -15.992], [-4.429, 7.029, -15.975], [0.725, 3.311, -16.0], [2.436, 5.748, -15.981], [-1.916, 5.156, -15.912], [-0.081, 7.611, -15.922], [7.044, 6.39, -15.901], [4.214, 8.24, -15.741], [-6.211, 4.551, -15.735], [3.012, 3.554, -14.549], [-0.524, 9.813, -14.503], [-1.476, 2.947, -14.505], [-4.019, 5.152, -14.254], [4.554, 5.87, -14.287], [2.013, 7.637, -14.269], [1.479, 1.243, -14.283], [-2.208, 7.28, -14.279], [0.213, 5.502, -14.275], [-0.989, 0.709, -13.248], [1.934, 2.768, -12.225], [4.089, 4.336, -12.228], [-2.043, 8.421, -12.116], [0.041, 4.357, -12.114], [1.998, 8.543, -12.062], [-3.998, 4.235, -12.054], [-0.068, 9.936, -11.999], [-1.933, 2.842, -12.004], [-5.98, 7.107, -10.116], [3.979, 5.668, -10.115], [1.988, 7.121, -10.066], [-3.99, 5.654, -10.057], [-2.008, 7.091, -10.048], [0.005, 5.684, -10.045], [6.015, 7.082, -10.008], [0.012, 11.367, -10.0], [2.014, 2.824, -8.062], [4.009, 4.272, -8.063], [-2.013, 8.511, -8.041], [2.017, 8.501, -8.03], [0.009, 4.26, -8.041], [-4.02, 4.269, -8.028], [-2.012, 2.851, -8.015], [0.009, 9.918, -8.012], [2.007, 7.095, -6.02], [-2.007, 7.095, -6.02], [6.02, 7.095, -6.02], [-6.02, 7.095, -6.02], [-4.013, 5.676, -6.02], [0.0, 0.0, -6.02], [0.0, 5.676, -6.02], [4.013, 5.676, -6.02], [-4.013, 4.257, -4.013], [0.0, 9.932, -4.013], [0.0, 4.257, -4.013], [4.013, 4.257, -4.013], [-2.007, 8.514, -4.013], [2.007, 2.838, -4.013], [2.007, 8.514, -4.013], [-2.007, 2.838, -4.013], [-2.007, 7.095, -2.007], [-6.02, 7.095, -2.007], [2.007, 7.095, -2.007], [6.02, 7.095, -2.007], [-8.027, 5.676, -2.007], [4.013, 5.676, -2.007], [-4.013, 5.676, -2.007], [0.0, 5.676, -2.007], [0.0, 9.932, 0.0], [4.013, 4.257, 0.0], [-4.013, 4.257, 0.0], [0.0, 4.257, 0.0], [2.007, 2.838, 0.0], [-2.007, 2.838, 0.0], [-2.007, 8.514, 0.0], [2.007, 8.514, 0.0], [-6.02, 7.095, 2.007], [6.02, 7.095, 2.007], [-2.007, 7.095, 2.007], [2.007, 7.095, 2.007], [4.013, 5.676, 2.007], [0.0, 5.676, 2.007], [-8.027, 5.676, 2.007], [-4.013, 5.676, 2.007], [4.013, 4.257, 4.013], [0.0, 4.257, 4.013], [0.0, 9.932, 4.013], [-4.013, 4.257, 4.013], [-2.007, 2.838, 4.013], [2.007, 8.514, 4.013], [2.007, 2.838, 4.013], [-2.007, 8.514, 4.013], [6.02, 7.095, 6.02], [2.007, 7.095, 6.02], [-6.02, 7.095, 6.02], [-2.007, 7.095, 6.02], [0.0, 5.676, 6.02], [-4.013, 5.676, 6.02], [4.013, 5.676, 6.02], [0.0, 0.0, 6.02], [0.006, 4.241, 8.013], [-2.016, 8.526, 8.014], [4.003, 4.267, 8.027], [0.006, 9.933, 8.039], [2.014, 2.824, 8.029], [-2.015, 2.833, 8.041], [-4.02, 4.269, 8.061], [2.012, 8.498, 8.062], [-2.018, 7.077, 10.004], [0.008, 5.69, 10.001], [0.0, 11.354, 10.045], [6.014, 7.087, 10.047], [4.032, 5.649, 10.058], [1.983, 1.44, 10.059], [-4.053, 5.663, 10.114], [2.042, 7.103, 10.113], [-1.938, 8.512, 11.998], [-0.073, 4.256, 11.997], [4.022, 4.225, 12.051], [1.99, 2.864, 12.051], [0.036, 10.023, 12.11], [-2.046, 2.742, 12.113], [-3.945, 4.325, 12.22], [1.93, 8.436, 12.222], [-0.997, 6.386, 13.247], [-3.487, 5.854, 14.277], [3.99, 5.17, 14.24], [1.488, 6.897, 14.274], [2.019, 1.926, 14.241], [-2.207, 1.598, 14.274], [0.195, 11.165, 14.274], [-1.474, 8.624, 14.497], [3.015, 9.217, 14.545], [-0.532, 4.14, 14.501], [-3.816, 8.221, 15.723], [1.814, 4.527, 15.729], [-1.019, 6.377, 15.898], [-0.074, 1.934, 15.911], [6.091, 5.152, 15.907], [3.593, 7.024, 15.985], [-5.6, 5.741, 15.978], [-2.726, 3.789, 15.999], [0.727, 8.965, 15.986], [1.252, 6.664, 17.381], [-0.425, 4.172, 17.398], [-3.28, 6.08, 17.399], [-1.585, 8.576, 17.387], [2.135, 2.385, 17.441], [3.893, 4.686, 17.438], [3.019, 9.236, 17.497], [0.255, 11.137, 17.545], [-2.25, 1.626, 17.558], [-2.736, 3.892, 18.994], [-1.012, 6.374, 18.919], [0.737, 8.875, 18.954], [-0.052, 2.019, 19.026], [1.68, 4.529, 19.024], [3.451, 6.984, 18.951], [-5.471, 5.801, 18.989], [-3.686, 8.221, 19.04], [6.092, 5.043, 19.001], [2.994, 9.227, 20.469], [-3.212, 6.048, 20.576], [-1.426, 8.536, 20.54], [5.68, 7.298, 20.469], [-0.546, 4.209, 20.56], [1.212, 6.746, 20.514], [0.322, 11.066, 20.496], [2.128, 2.307, 20.587], [3.901, 4.802, 20.53], [-2.786, 3.807, 22.063], [-0.956, 6.404, 22.097], [0.795, 8.909, 22.135], [-0.164, 1.908, 22.026], [1.708, 4.565, 22.056], [3.471, 7.061, 22.021], [-5.503, 5.71, 22.056], [-3.666, 8.291, 22.1], [6.123, 5.077, 22.035]]}, "structure_relaxed_in_r2scan": {"lattice_angstrom": [[8.027, 5.676, 0.0], [-8.027, 5.676, 0.0], [1.79, -3.156, 41.156]], "species": ["Zn", "Zn", "Zn", "Zn", "Zn", "Zn", "Zn", "Zn", "Zn", "Ag", "Ag", "Ag", "Ag", "Ag", "Ag", "Ag", "Ag", "Ag", "Zn", "Zn", "Zn", "Zn", "Zn", "Zn", "Zn", "Zn", "Zn", "Zn", "Ge", "Ge", "Ge", "Ge", "Ge", "Ge", "Ge", "Ge", "Ge", "Ge", "Ge", "Ge", "Ge", "Ge", "Ge", "Ge", "Ge", "Ge", "Ge", "Ge", "Ge", "Ge", "Ge", "Ge", "Ge", "Ge", "Ge", "Ge", "Ge", "Ge", "Ge", "Ge", "Ge", "Ge", "Ge", "Ge", "Ge", "Ge", "Ge", "Ge", "Ge", "Ge", "Ge", "Ge", "Ge", "Ge", "Ge", "Ge", "Ge", "Ge", "Ge", "Ge", "Ge", "Ge", "Ge", "Ge", "Ge", "Ge", "Ge", "Ge", "Ge", "Ge", "Ge", "Ge", "Ge", "Ge", "Ge", "Ge", "Ge", "Ge", "Ge", "Ge", "Ge", "Ge", "Ge", "Ge", "Ge", "Ge", "Ge", "Ge", "Ge", "Ge", "Ge", "Ge", "Ge", "Ge", "Ge", "Ge", "Ge", "Ge", "Ge", "Ge", "Ge", "Ge", "Ge", "Ge", "Ge", "Ge", "Ge", "Ge", "Ge", "Ge", "Ge", "Ge", "Zn", "Zn", "Zn", "Zn", "Zn", "Zn", "Zn", "Zn", "Zn", "Zn", "Ag", "Ag", "Ag", "Ag", "Ag", "Ag", "Ag", "Ag", "Ag", "Zn", "Zn", "Zn", "Zn", "Zn", "Zn", "Zn", "Zn", "Zn", "Ag", "Ag", "Ag", "Ag", "Ag", "Ag", "Ag", "Ag", "Ag", "Zn", "Zn", "Zn", "Zn", "Zn", "Zn", "Zn", "Zn", "Zn", "Ag", "Ag", "Ag", "Ag", "Ag", "Ag", "Ag", "Ag", "Ag"], "cartesian_positions_angstrom": [[-2.239, 7.279, -17.536], [0.223, 5.486, -17.565], [2.122, 8.074, -17.466], [-4.113, 4.702, -17.463], [2.995, 3.525, -17.432], [-1.609, 2.922, -17.413], [-0.392, 9.873, -17.377], [4.752, 6.101, -17.361], [1.288, 1.012, -17.356], [5.339, 3.803, -15.969], [-4.397, 7.024, -15.976], [0.667, 3.307, -15.976], [2.393, 5.742, -15.991], [-1.926, 5.134, -15.9], [-0.061, 7.637, -15.906], [7.024, 6.398, -15.903], [4.176, 8.243, -15.74], [-6.172, 4.54, -15.737], [3.013, 3.55, -14.548], [-0.473, 9.839, -14.474], [-1.54, 2.94, -14.464], [-4.015, 5.159, -14.226], [4.521, 5.888, -14.285], [2.034, 7.602, -14.226], [1.499, 1.23, -14.282], [-2.188, 7.24, -14.249], [0.182, 5.546, -14.239], [-1.009, 0.713, -13.237], [1.936, 2.773, -12.21], [4.09, 4.332, -12.213], [-2.05, 8.406, -12.097], [0.052, 4.375, -12.091], [1.992, 8.537, -12.024], [-3.994, 4.228, -12.023], [-0.077, 9.92, -11.972], [-1.918, 2.857, -11.963], [-5.976, 7.095, -10.102], [3.973, 5.678, -10.1], [1.985, 7.122, -10.031], [-3.987, 5.652, -10.034], [-2.009, 7.084, -10.024], [0.007, 5.693, -10.018], [6.015, 7.074, -9.993], [0.011, 11.373, -9.996], [2.014, 2.828, -8.057], [4.007, 4.268, -8.058], [-2.011, 8.519, -8.033], [2.015, 8.511, -8.015], [0.006, 4.252, -8.034], [-4.019, 4.262, -8.017], [-2.014, 2.851, -8.009], [0.01, 9.92, -8.01], [2.007, 7.095, -6.02], [-2.007, 7.095, -6.02], [6.02, 7.095, -6.02], [-6.02, 7.095, -6.02], [-4.013, 5.676, -6.02], [0.0, 0.0, -6.02], [0.0, 5.676, -6.02], [4.013, 5.676, -6.02], [-4.013, 4.257, -4.013], [0.0, 9.932, -4.013], [0.0, 4.257, -4.013], [4.013, 4.257, -4.013], [-2.007, 8.514, -4.013], [2.007, 2.838, -4.013], [2.007, 8.514, -4.013], [-2.007, 2.838, -4.013], [-2.007, 7.095, -2.007], [-6.02, 7.095, -2.007], [2.007, 7.095, -2.007], [6.02, 7.095, -2.007], [-8.027, 5.676, -2.007], [4.013, 5.676, -2.007], [-4.013, 5.676, -2.007], [0.0, 5.676, -2.007], [0.0, 9.932, 0.0], [4.013, 4.257, 0.0], [-4.013, 4.257, 0.0], [0.0, 4.257, 0.0], [2.007, 2.838, 0.0], [-2.007, 2.838, 0.0], [-2.007, 8.514, 0.0], [2.007, 8.514, 0.0], [-6.02, 7.095, 2.007], [6.02, 7.095, 2.007], [-2.007, 7.095, 2.007], [2.007, 7.095, 2.007], [4.013, 5.676, 2.007], [0.0, 5.676, 2.007], [-8.027, 5.676, 2.007], [-4.013, 5.676, 2.007], [4.013, 4.257, 4.013], [0.0, 4.257, 4.013], [0.0, 9.932, 4.013], [-4.013, 4.257, 4.013], [-2.007, 2.838, 4.013], [2.007, 8.514, 4.013], [2.007, 2.838, 4.013], [-2.007, 8.514, 4.013], [6.02, 7.095, 6.02], [2.007, 7.095, 6.02], [-6.02, 7.095, 6.02], [-2.007, 7.095, 6.02], [0.0, 5.676, 6.02], [-4.013, 5.676, 6.02], [4.013, 5.676, 6.02], [0.0, 0.0, 6.02], [0.008, 4.243, 8.006], [-2.017, 8.526, 8.008], [4.004, 4.259, 8.012], [0.004, 9.926, 8.03], [2.012, 2.833, 8.015], [-2.013, 2.843, 8.032], [-4.021, 4.266, 8.054], [2.012, 8.504, 8.055], [-2.018, 7.073, 9.991], [0.005, 5.698, 9.988], [0.001, 11.362, 10.018], [6.012, 7.076, 10.014], [4.033, 5.65, 10.024], [1.98, 1.44, 10.028], [-4.057, 5.676, 10.095], [2.046, 7.093, 10.094], [-1.931, 8.526, 11.965], [-0.087, 4.237, 11.954], [4.026, 4.232, 12.013], [1.987, 2.867, 12.013], [0.041, 10.04, 12.088], [-2.059, 2.722, 12.084], [-3.943, 4.323, 12.201], [1.929, 8.44, 12.204], [-0.99, 6.38, 13.225], [-3.506, 5.869, 14.266], [3.979, 5.189, 14.2], [1.502, 6.877, 14.267], [2.014, 1.925, 14.209], [-2.187, 1.552, 14.23], [0.179, 11.202, 14.239], [-1.527, 8.601, 14.462], [3.009, 9.221, 14.532], [-0.473, 4.148, 14.451], [-3.858, 8.231, 15.716], [1.845, 4.523, 15.715], [-1.006, 6.368, 15.887], [-0.074, 1.956, 15.882], [6.071, 5.129, 15.882], [3.625, 7.031, 15.975], [-5.636, 5.742, 15.961], [-2.677, 3.791, 15.959], [0.688, 8.96, 15.948], [1.27, 6.663, 17.337], [-0.396, 4.168, 17.386], [-3.296, 6.082, 17.336], [-1.612, 8.574, 17.352], [2.112, 2.395, 17.438], [3.893, 4.692, 17.442], [3.025, 9.244, 17.416], [0.224, 11.158, 17.507], [-2.225, 1.606, 17.535], [-2.747, 3.885, 18.992], [-1.016, 6.374, 18.883], [0.747, 8.886, 18.939], [-0.053, 2.027, 19.026], [1.683, 4.558, 19.038], [3.457, 7.017, 18.941], [-5.48, 5.789, 18.968], [-3.687, 8.198, 19.056], [6.094, 5.021, 18.998], [2.988, 9.246, 20.51], [-3.206, 6.038, 20.602], [-1.411, 8.523, 20.568], [5.696, 7.293, 20.514], [-0.544, 4.206, 20.582], [1.195, 6.765, 20.551], [0.323, 11.076, 20.539], [2.116, 2.319, 20.608], [3.903, 4.804, 20.562], [-2.774, 3.827, 22.156], [-0.966, 6.4, 22.181], [0.799, 8.912, 22.24], [-0.16, 1.903, 22.096], [1.708, 4.593, 22.127], [3.472, 7.088, 22.068], [-5.492, 5.722, 22.128], [-3.669, 8.264, 22.183], [6.122, 5.054, 22.09]]}}, {"contact_face": "(210)", "contact_strains_percent": [4.3, -1.0], "area_angstrom2": 68.3, "formula": "Ag24Ge78Zn29", "electron_barrier_eV": 0.69, "hole_barrier_eV": -0.03, "interface_energy_J_per_m2": 0.83, "k_mesh": [4, 4, 1], "largest_force_eV_per_angstrom": 0.051, "relaxation_settled": true, "thickest_mixed_layer_angstrom": 0.0, "contact_atoms": 53, "contact_atoms_over_3.6_angstrom_from_the_semiconductors": 34, "structure_from_the_learned_potential": {"lattice_angstrom": [[4.013, 5.676, 0.0], [-8.027, 5.676, 0.0], [-0.605, -0.678, 38.785]], "species": ["Zn", "Zn", "Zn", "Ag", "Ag", "Ag", "Zn", "Zn", "Zn", "Ag", "Ag", "Ag", "Zn", "Zn", "Zn", "Zn", "Zn", "Ge", "Ge", "Ge", "Ge", "Ge", "Ge", "Ge", "Ge", "Ge", "Ge", "Ge", "Ge", "Ge", "Ge", "Ge", "Ge", "Ge", "Ge", "Ge", "Ge", "Ge", "Ge", "Ge", "Ge", "Ge", "Ge", "Ge", "Ge", "Ge", "Ge", "Ge", "Ge", "Ge", "Ge", "Ge", "Ge", "Ge", "Ge", "Ge", "Ge", "Ge", "Ge", "Ge", "Ge", "Ge", "Ge", "Ge", "Ge", "Ge", "Ge", "Ge", "Ge", "Ge", "Ge", "Ge", "Ge", "Ge", "Ge", "Ge", "Ge", "Ge", "Ge", "Ge", "Ge", "Ge", "Ge", "Ge", "Ge", "Ge", "Ge", "Ge", "Ge", "Ge", "Ge", "Ge", "Ge", "Ge", "Ge", "Zn", "Zn", "Zn", "Ag", "Ag", "Ag", "Zn", "Zn", "Zn", "Ag", "Ag", "Ag", "Zn", "Zn", "Zn", "Ag", "Ag", "Ag", "Zn", "Zn", "Zn", "Ag", "Ag", "Ag", "Zn", "Zn", "Zn", "Ag", "Ag", "Ag", "Zn", "Zn", "Zn", "Ag", "Ag", "Ag"], "cartesian_positions_angstrom": [[-4.406, 9.673, -16.994], [0.804, 5.805, -16.894], [-1.742, 7.55, -16.66], [-0.735, 0.891, -16.291], [-3.225, 2.813, -16.14], [-5.804, 4.632, -15.982], [-3.203, 5.446, -15.524], [-0.624, 3.385, -15.567], [-6.368, 7.372, -15.472], [-3.809, 8.217, -14.914], [1.916, 4.334, -14.895], [-0.481, 5.761, -14.518], [-1.027, 8.398, -14.237], [1.894, 7.036, -14.104], [-7.68, 5.448, -14.158], [-5.154, 6.111, -13.633], [-2.616, 6.448, -13.226], [0.019, 4.261, -12.345], [-5.962, 8.344, -12.293], [-2.013, 2.814, -12.174], [-4.084, 9.995, -12.059], [-3.967, 4.404, -12.06], [-2.064, 8.605, -11.936], [0.059, 5.622, -10.178], [-2.018, 1.48, -10.084], [-6.04, 7.12, -10.092], [3.979, 5.706, -10.032], [-1.961, 7.049, -10.019], [-4.03, 5.689, -9.962], [0.008, 4.28, -8.078], [1.999, 2.834, -8.05], [-1.999, 2.838, -8.034], [-4.019, 9.937, -8.035], [-2.0, 8.508, -8.023], [-4.008, 4.243, -7.994], [-2.007, 7.095, -6.02], [-6.02, 7.095, -6.02], [2.007, 7.095, -6.02], [-4.013, 5.676, -6.02], [-8.027, 5.676, -6.02], [0.0, 5.676, -6.02], [-4.013, 4.257, -4.013], [-4.013, 9.932, -4.013], [0.0, 4.257, -4.013], [-2.007, 8.514, -4.013], [-6.02, 8.514, -4.013], [-2.007, 2.838, -4.013], [-2.007, 7.095, -2.007], [-6.02, 7.095, -2.007], [2.007, 7.095, -2.007], [-4.013, 5.676, -2.007], [-8.027, 5.676, -2.007], [0.0, 5.676, -2.007], [-4.013, 4.257, 0.0], [-4.013, 9.932, 0.0], [0.0, 4.257, 0.0], [-2.007, 8.514, 0.0], [-6.02, 8.514, 0.0], [-2.007, 2.838, 0.0], [-2.007, 7.095, 2.007], [-6.02, 7.095, 2.007], [2.007, 7.095, 2.007], [-4.013, 5.676, 2.007], [-8.027, 5.676, 2.007], [0.0, 5.676, 2.007], [-4.013, 4.257, 4.013], [-4.013, 9.932, 4.013], [0.0, 4.257, 4.013], [-2.007, 8.514, 4.013], [-6.02, 8.514, 4.013], [-2.007, 2.838, 4.013], [-2.007, 7.095, 6.02], [-6.02, 7.095, 6.02], [2.007, 7.095, 6.02], [-4.013, 5.676, 6.02], [-8.027, 5.676, 6.02], [0.0, 5.676, 6.02], [0.01, 4.246, 8.018], [-2.008, 2.846, 8.018], [-4.021, 9.928, 8.025], [-2.007, 8.52, 8.025], [-4.02, 4.281, 8.058], [-6.024, 8.485, 8.066], [0.012, 5.682, 10.006], [-1.996, 1.424, 10.02], [-1.997, 7.096, 10.025], [-4.02, 11.297, 10.064], [-4.021, 5.688, 10.099], [-6.05, 7.086, 10.125], [-2.055, 2.88, 12.021], [-3.966, 9.819, 12.068], [-0.034, 4.367, 12.119], [-1.915, 8.389, 12.119], [-4.082, 4.391, 12.198], [-6.045, 8.462, 12.223], [-0.57, 6.567, 13.346], [-7.67, 5.599, 13.913], [-2.034, 1.485, 13.995], [-4.976, 6.118, 14.133], [-2.408, 4.583, 14.409], [0.518, 2.46, 14.473], [-2.634, 7.387, 14.544], [-4.96, 8.905, 14.868], [0.507, 5.112, 15.056], [0.01, 7.866, 15.696], [-2.536, 9.697, 15.816], [2.92, 5.819, 16.035], [-1.337, 2.929, 16.37], [-6.507, 6.599, 16.432], [-4.1, 4.782, 16.453], [-4.004, 7.414, 16.935], [1.304, 3.587, 17.084], [-1.524, 5.618, 16.928], [-1.567, 8.197, 17.846], [-4.186, 9.939, 18.019], [0.98, 6.31, 17.801], [-5.738, 5.164, 18.589], [-0.297, 1.358, 18.494], [-3.049, 3.265, 18.437], [-3.195, 5.887, 19.098], [-5.68, 7.825, 19.106], [-0.55, 4.051, 19.027], [-3.146, 8.412, 20.012], [1.929, 4.802, 19.83], [-0.708, 6.668, 19.896], [-4.729, 3.665, 20.593], [-7.49, 5.391, 20.609], [-2.157, 1.757, 20.46], [-4.972, 6.295, 21.248], [0.476, 2.446, 21.091], [-2.208, 4.349, 21.172]]}, "structure_relaxed_in_r2scan": {"lattice_angstrom": [[4.013, 5.676, 0.0], [-8.027, 5.676, 0.0], [-0.603, -0.693, 38.765]], "species": ["Zn", "Zn", "Zn", "Ag", "Ag", "Ag", "Zn", "Zn", "Zn", "Ag", "Ag", "Ag", "Zn", "Zn", "Zn", "Zn", "Zn", "Ge", "Ge", "Ge", "Ge", "Ge", "Ge", "Ge", "Ge", "Ge", "Ge", "Ge", "Ge", "Ge", "Ge", "Ge", "Ge", "Ge", "Ge", "Ge", "Ge", "Ge", "Ge", "Ge", "Ge", "Ge", "Ge", "Ge", "Ge", "Ge", "Ge", "Ge", "Ge", "Ge", "Ge", "Ge", "Ge", "Ge", "Ge", "Ge", "Ge", "Ge", "Ge", "Ge", "Ge", "Ge", "Ge", "Ge", "Ge", "Ge", "Ge", "Ge", "Ge", "Ge", "Ge", "Ge", "Ge", "Ge", "Ge", "Ge", "Ge", "Ge", "Ge", "Ge", "Ge", "Ge", "Ge", "Ge", "Ge", "Ge", "Ge", "Ge", "Ge", "Ge", "Ge", "Ge", "Ge", "Ge", "Ge", "Zn", "Zn", "Zn", "Ag", "Ag", "Ag", "Zn", "Zn", "Zn", "Ag", "Ag", "Ag", "Zn", "Zn", "Zn", "Ag", "Ag", "Ag", "Zn", "Zn", "Zn", "Ag", "Ag", "Ag", "Zn", "Zn", "Zn", "Ag", "Ag", "Ag", "Zn", "Zn", "Zn", "Ag", "Ag", "Ag"], "cartesian_positions_angstrom": [[-4.427, 9.712, -17.006], [0.803, 5.816, -16.893], [-1.701, 7.54, -16.656], [-0.749, 0.884, -16.247], [-3.238, 2.799, -16.135], [-5.793, 4.651, -15.976], [-3.194, 5.422, -15.516], [-0.646, 3.394, -15.61], [-6.376, 7.363, -15.471], [-3.8, 8.223, -14.977], [1.914, 4.298, -14.888], [-0.472, 5.742, -14.499], [-0.999, 8.416, -14.208], [1.864, 7.05, -14.097], [-7.69, 5.476, -14.128], [-5.163, 6.13, -13.618], [-2.617, 6.492, -13.272], [0.026, 4.252, -12.311], [-5.955, 8.349, -12.245], [-2.011, 2.81, -12.149], [-4.062, 9.983, -12.039], [-3.977, 4.371, -12.046], [-2.057, 8.593, -11.894], [0.062, 5.619, -10.155], [-2.019, 1.468, -10.06], [-6.044, 7.12, -10.058], [3.983, 5.708, -10.021], [-1.957, 7.035, -9.987], [-4.035, 5.689, -9.965], [0.006, 4.271, -8.067], [2.0, 2.842, -8.031], [-2.003, 2.841, -8.028], [-4.019, 9.937, -8.033], [-2.002, 8.509, -8.014], [-4.011, 4.246, -7.997], [-2.007, 7.095, -6.02], [-6.02, 7.095, -6.02], [2.007, 7.095, -6.02], [-4.013, 5.676, -6.02], [-8.027, 5.676, -6.02], [0.0, 5.676, -6.02], [-4.013, 4.257, -4.013], [-4.013, 9.932, -4.013], [0.0, 4.257, -4.013], [-2.007, 8.514, -4.013], [-6.02, 8.514, -4.013], [-2.007, 2.838, -4.013], [-2.007, 7.095, -2.007], [-6.02, 7.095, -2.007], [2.007, 7.095, -2.007], [-4.013, 5.676, -2.007], [-8.027, 5.676, -2.007], [0.0, 5.676, -2.007], [-4.013, 4.257, 0.0], [-4.013, 9.932, 0.0], [0.0, 4.257, 0.0], [-2.007, 8.514, 0.0], [-6.02, 8.514, 0.0], [-2.007, 2.838, 0.0], [-2.007, 7.095, 2.007], [-6.02, 7.095, 2.007], [2.007, 7.095, 2.007], [-4.013, 5.676, 2.007], [-8.027, 5.676, 2.007], [0.0, 5.676, 2.007], [-4.013, 4.257, 4.013], [-4.013, 9.932, 4.013], [0.0, 4.257, 4.013], [-2.007, 8.514, 4.013], [-6.02, 8.514, 4.013], [-2.007, 2.838, 4.013], [-2.007, 7.095, 6.02], [-6.02, 7.095, 6.02], [2.007, 7.095, 6.02], [-4.013, 5.676, 6.02], [-8.027, 5.676, 6.02], [0.0, 5.676, 6.02], [0.007, 4.241, 8.004], [-2.009, 2.846, 8.015], [-4.024, 9.93, 8.019], [-2.011, 8.52, 8.023], [-4.021, 4.277, 8.054], [-6.026, 8.498, 8.053], [0.003, 5.683, 9.973], [-2.008, 1.428, 10.017], [-2.002, 7.094, 10.016], [-4.028, 11.309, 10.046], [-4.025, 5.694, 10.083], [-6.053, 7.084, 10.092], [-2.075, 2.903, 12.012], [-3.984, 9.82, 12.057], [-0.041, 4.371, 12.087], [-1.924, 8.397, 12.113], [-4.09, 4.416, 12.195], [-6.073, 8.482, 12.176], [-0.508, 6.571, 13.348], [-7.613, 5.606, 13.908], [-2.029, 1.553, 14.033], [-4.944, 6.092, 14.195], [-2.432, 4.593, 14.42], [0.568, 2.461, 14.451], [-2.581, 7.404, 14.534], [-4.942, 8.959, 14.826], [0.472, 5.107, 15.094], [-0.002, 7.86, 15.74], [-2.53, 9.704, 15.828], [2.923, 5.808, 16.002], [-1.293, 2.937, 16.355], [-6.525, 6.58, 16.445], [-4.102, 4.759, 16.487], [-4.018, 7.412, 16.869], [1.338, 3.55, 17.073], [-1.545, 5.628, 16.93], [-1.601, 8.22, 17.848], [-4.189, 9.922, 18.002], [0.982, 6.278, 17.787], [-5.772, 5.161, 18.61], [-0.315, 1.339, 18.476], [-3.018, 3.225, 18.433], [-3.211, 5.884, 19.061], [-5.655, 7.815, 19.096], [-0.539, 4.048, 18.985], [-3.137, 8.397, 20.038], [1.912, 4.804, 19.802], [-0.7, 6.688, 19.864], [-4.712, 3.653, 20.595], [-7.515, 5.394, 20.634], [-2.142, 1.734, 20.477], [-4.968, 6.271, 21.228], [0.503, 2.449, 21.069], [-2.187, 4.336, 21.148]]}}, {"contact_face": "(100)", "contact_strains_percent": [4.3, -1.6], "area_angstrom2": 91.1, "formula": "Ag36Ge104Zn47", "electron_barrier_eV": 0.67, "hole_barrier_eV": -0.01, "interface_energy_J_per_m2": 0.85, "k_mesh": [4, 2, 1], "largest_force_eV_per_angstrom": 0.063, "relaxation_settled": true, "thickest_mixed_layer_angstrom": 0.0, "contact_atoms": 83, "contact_atoms_over_3.6_angstrom_from_the_semiconductors": 60, "structure_from_the_learned_potential": {"lattice_angstrom": [[4.013, 5.676, 0.0], [-12.04, 5.676, 0.0], [-7.093, 0.609, 40.797]], "species": ["Zn", "Zn", "Zn", "Zn", "Zn", "Zn", "Zn", "Zn", "Zn", "Ag", "Ag", "Ag", "Ag", "Ag", "Ag", "Ag", "Ag", "Ag", "Zn", "Zn", "Zn", "Zn", "Zn", "Zn", "Zn", "Zn", "Zn", "Zn", "Ge", "Ge", "Ge", "Ge", "Ge", "Ge", "Ge", "Ge", "Ge", "Ge", "Ge", "Ge", "Ge", "Ge", "Ge", "Ge", "Ge", "Ge", "Ge", "Ge", "Ge", "Ge", "Ge", "Ge", "Ge", "Ge", "Ge", "Ge", "Ge", "Ge", "Ge", "Ge", "Ge", "Ge", "Ge", "Ge", "Ge", "Ge", "Ge", "Ge", "Ge", "Ge", "Ge", "Ge", "Ge", "Ge", "Ge", "Ge", "Ge", "Ge", "Ge", "Ge", "Ge", "Ge", "Ge", "Ge", "Ge", "Ge", "Ge", "Ge", "Ge", "Ge", "Ge", "Ge", "Ge", "Ge", "Ge", "Ge", "Ge", "Ge", "Ge", "Ge", "Ge", "Ge", "Ge", "Ge", "Ge", "Ge", "Ge", "Ge", "Ge", "Ge", "Ge", "Ge", "Ge", "Ge", "Ge", "Ge", "Ge", "Ge", "Ge", "Ge", "Ge", "Ge", "Ge", "Ge", "Ge", "Ge", "Ge", "Ge", "Ge", "Ge", "Ge", "Ge", "Zn", "Zn", "Zn", "Zn", "Zn", "Zn", "Zn", "Zn", "Zn", "Zn", "Ag", "Ag", "Ag", "Ag", "Ag", "Ag", "Ag", "Ag", "Ag", "Zn", "Zn", "Zn", "Zn", "Zn", "Zn", "Zn", "Zn", "Zn", "Ag", "Ag", "Ag", "Ag", "Ag", "Ag", "Ag", "Ag", "Ag", "Zn", "Zn", "Zn", "Zn", "Zn", "Zn", "Zn", "Zn", "Zn", "Ag", "Ag", "Ag", "Ag", "Ag", "Ag", "Ag", "Ag", "Ag"], "cartesian_positions_angstrom": [[-5.936, 6.931, -17.389], [-0.29, 6.072, -17.146], [3.257, 4.901, -17.505], [-9.48, 7.927, -17.524], [-0.279, 2.351, -17.496], [-5.44, 9.982, -17.383], [-2.946, 6.404, -17.207], [-6.63, 3.979, -17.177], [-3.664, 3.07, -17.015], [-2.005, 1.012, -15.95], [-8.059, 6.152, -16.039], [-11.029, 6.25, -15.947], [-7.314, 8.882, -15.879], [1.132, 3.94, -15.906], [-4.335, 8.148, -15.678], [-1.776, 4.474, -15.696], [-4.697, 5.072, -15.56], [-1.56, 7.761, -15.097], [3.17, 4.871, -14.394], [-9.366, 7.874, -14.463], [-3.192, 2.699, -14.276], [-9.506, 4.603, -14.373], [-6.924, 4.418, -14.37], [-0.535, 2.493, -14.323], [0.124, 5.776, -14.172], [-6.238, 6.963, -14.177], [-3.251, 6.309, -13.712], [-11.075, 6.355, -13.254], [-3.991, 4.407, -12.197], [-2.009, 8.411, -12.322], [-8.145, 4.17, -12.152], [-1.902, 2.94, -12.098], [0.054, 4.477, -12.102], [-6.082, 8.292, -12.123], [-7.974, 9.923, -12.039], [1.94, 2.845, -12.07], [-8.051, 5.617, -10.114], [-1.981, 1.474, -10.091], [-3.998, 5.652, -10.045], [-2.009, 7.142, -10.111], [-6.035, 7.03, -10.028], [0.017, 5.746, -10.02], [-10.028, 7.094, -10.035], [-8.031, 11.352, -10.016], [-6.034, 8.487, -8.04], [-1.987, 2.847, -8.04], [-2.009, 8.514, -8.056], [-4.003, 4.254, -8.028], [-8.044, 4.248, -8.054], [0.014, 4.283, -8.037], [2.01, 2.838, -8.023], [-8.028, 9.927, -8.013], [-6.02, 7.095, -6.02], [-2.007, 7.095, -6.02], [-10.033, 7.095, -6.02], [-2.007, 1.419, -6.02], [-8.027, 5.676, -6.02], [-4.013, 5.676, -6.02], [0.0, 0.0, -6.02], [0.0, 5.676, -6.02], [-8.027, 4.257, -4.013], [-4.013, 4.257, -4.013], [-8.027, 9.932, -4.013], [0.0, 4.257, -4.013], [-6.02, 8.514, -4.013], [-6.02, 2.838, -4.013], [2.007, 2.838, -4.013], [-2.007, 2.838, -4.013], [-6.02, 7.095, -2.007], [-2.007, 7.095, -2.007], [-10.033, 7.095, -2.007], [-2.007, 1.419, -2.007], [-8.027, 5.676, -2.007], [-4.013, 5.676, -2.007], [0.0, 0.0, -2.007], [0.0, 5.676, -2.007], [-8.027, 4.257, 0.0], [-4.013, 4.257, 0.0], [-8.027, 9.932, 0.0], [0.0, 4.257, 0.0], [-6.02, 8.514, 0.0], [-6.02, 2.838, 0.0], [2.007, 2.838, 0.0], [-2.007, 2.838, 0.0], [-6.02, 7.095, 2.007], [-2.007, 7.095, 2.007], [-10.033, 7.095, 2.007], [-2.007, 1.419, 2.007], [-8.027, 5.676, 2.007], [-4.013, 5.676, 2.007], [0.0, 0.0, 2.007], [0.0, 5.676, 2.007], [-8.027, 4.257, 4.013], [-4.013, 4.257, 4.013], [-8.027, 9.932, 4.013], [0.0, 4.257, 4.013], [-6.02, 8.514, 4.013], [-6.02, 2.838, 4.013], [2.007, 2.838, 4.013], [-2.007, 2.838, 4.013], [-6.02, 7.095, 6.02], [-2.007, 7.095, 6.02], [-10.033, 7.095, 6.02], [-2.007, 1.419, 6.02], [-8.027, 5.676, 6.02], [-4.013, 5.676, 6.02], [0.0, 0.0, 6.02], [0.0, 5.676, 6.02], [-0.004, 4.256, 8.021], [-2.006, 2.844, 8.011], [-3.999, 4.284, 8.04], [-8.049, 9.921, 8.037], [-8.023, 4.254, 8.052], [-6.03, 8.517, 8.03], [-6.001, 2.845, 8.051], [-10.049, 8.487, 8.033], [-0.004, 5.678, 10.034], [-2.002, 1.419, 10.013], [-3.999, 5.744, 10.025], [-10.055, 7.025, 10.016], [-6.036, 7.122, 10.052], [-8.029, 5.631, 10.104], [-8.055, 11.294, 10.085], [-1.982, 7.152, 10.11], [0.066, 4.245, 12.064], [-2.063, 2.848, 12.031], [-3.952, 4.474, 12.113], [-8.136, 9.826, 12.087], [-10.09, 8.286, 12.102], [-5.9, 2.923, 12.143], [-8.018, 4.364, 12.308], [-6.041, 8.362, 12.219], [1.031, 6.413, 13.247], [-6.866, 6.427, 13.689], [-3.806, 5.789, 14.173], [-10.159, 6.978, 14.167], [2.527, 4.6, 14.312], [-4.55, 2.482, 14.366], [-3.118, 8.336, 14.355], [-6.86, 10.066, 14.27], [-1.178, 2.222, 14.383], [-0.679, 4.89, 14.45], [-8.505, 4.983, 15.157], [-5.381, 7.699, 15.478], [-5.718, 4.605, 15.671], [-8.282, 8.298, 15.694], [0.855, 3.145, 15.896], [-2.732, 3.881, 15.877], [0.99, 6.51, 15.943], [-1.977, 6.601, 16.032], [-0.017, 0.402, 15.939], [-6.391, 9.665, 17.018], [-3.424, 8.752, 17.149], [-7.077, 6.386, 17.195], [-4.604, 2.771, 17.368], [2.281, 4.719, 17.481], [-0.558, 4.828, 17.518], [-1.257, 2.186, 17.503], [-9.757, 6.694, 17.14], [-4.127, 5.864, 17.35], [-2.114, 6.854, 18.918], [-2.743, 3.988, 18.923], [0.827, 6.721, 18.936], [-5.332, 7.729, 18.805], [-5.875, 4.586, 18.905], [-8.289, 8.422, 18.702], [-8.681, 4.892, 18.85], [0.902, 2.898, 18.847], [-11.682, 5.713, 18.77], [-4.59, 2.854, 20.516], [-0.513, 4.837, 20.262], [-1.032, 1.838, 20.34], [-3.428, 8.668, 20.522], [-4.063, 5.848, 20.461], [-6.553, 9.54, 20.391], [-7.232, 6.547, 20.35], [2.348, 4.717, 20.267], [-9.903, 6.795, 20.433], [-1.91, 6.65, 21.851], [-2.372, 3.72, 21.849], [1.016, 6.52, 21.866], [-5.465, 7.666, 22.008], [-5.994, 4.794, 21.952], [-8.442, 8.472, 21.9], [-8.844, 4.945, 22.108], [0.789, 3.108, 21.868], [-11.796, 5.638, 22.017]]}, "structure_relaxed_in_r2scan": {"lattice_angstrom": [[4.013, 5.676, 0.0], [-12.04, 5.676, 0.0], [-7.07, 0.62, 40.803]], "species": ["Zn", "Zn", "Zn", "Zn", "Zn", "Zn", "Zn", "Zn", "Zn", "Ag", "Ag", "Ag", "Ag", "Ag", "Ag", "Ag", "Ag", "Ag", "Zn", "Zn", "Zn", "Zn", "Zn", "Zn", "Zn", "Zn", "Zn", "Zn", "Ge", "Ge", "Ge", "Ge", "Ge", "Ge", "Ge", "Ge", "Ge", "Ge", "Ge", "Ge", "Ge", "Ge", "Ge", "Ge", "Ge", "Ge", "Ge", "Ge", "Ge", "Ge", "Ge", "Ge", "Ge", "Ge", "Ge", "Ge", "Ge", "Ge", "Ge", "Ge", "Ge", "Ge", "Ge", "Ge", "Ge", "Ge", "Ge", "Ge", "Ge", "Ge", "Ge", "Ge", "Ge", "Ge", "Ge", "Ge", "Ge", "Ge", "Ge", "Ge", "Ge", "Ge", "Ge", "Ge", "Ge", "Ge", "Ge", "Ge", "Ge", "Ge", "Ge", "Ge", "Ge", "Ge", "Ge", "Ge", "Ge", "Ge", "Ge", "Ge", "Ge", "Ge", "Ge", "Ge", "Ge", "Ge", "Ge", "Ge", "Ge", "Ge", "Ge", "Ge", "Ge", "Ge", "Ge", "Ge", "Ge", "Ge", "Ge", "Ge", "Ge", "Ge", "Ge", "Ge", "Ge", "Ge", "Ge", "Ge", "Ge", "Ge", "Ge", "Ge", "Zn", "Zn", "Zn", "Zn", "Zn", "Zn", "Zn", "Zn", "Zn", "Zn", "Ag", "Ag", "Ag", "Ag", "Ag", "Ag", "Ag", "Ag", "Ag", "Zn", "Zn", "Zn", "Zn", "Zn", "Zn", "Zn", "Zn", "Zn", "Ag", "Ag", "Ag", "Ag", "Ag", "Ag", "Ag", "Ag", "Ag", "Zn", "Zn", "Zn", "Zn", "Zn", "Zn", "Zn", "Zn", "Zn", "Ag", "Ag", "Ag", "Ag", "Ag", "Ag", "Ag", "Ag", "Ag"], "cartesian_positions_angstrom": [[-5.966, 6.944, -17.421], [-0.298, 6.069, -17.11], [3.246, 4.897, -17.523], [-9.471, 7.911, -17.552], [-0.31, 2.35, -17.494], [-5.453, 9.97, -17.356], [-2.942, 6.442, -17.221], [-6.66, 3.928, -17.192], [-3.688, 3.029, -16.982], [-1.999, 0.981, -15.917], [-8.06, 6.158, -16.041], [-11.042, 6.266, -15.958], [-7.344, 8.874, -15.877], [1.157, 3.903, -15.912], [-4.349, 8.123, -15.698], [-1.816, 4.485, -15.735], [-4.753, 5.088, -15.671], [-1.583, 7.714, -15.01], [3.178, 4.838, -14.362], [-9.371, 7.854, -14.417], [-3.193, 2.726, -14.275], [-9.529, 4.58, -14.403], [-6.929, 4.38, -14.396], [-0.529, 2.55, -14.34], [0.104, 5.712, -14.212], [-6.23, 6.982, -14.185], [-3.356, 6.241, -13.779], [-11.092, 6.346, -13.269], [-3.954, 4.42, -12.141], [-1.962, 8.445, -12.309], [-8.138, 4.175, -12.143], [-1.874, 2.938, -12.07], [0.084, 4.492, -12.098], [-6.071, 8.28, -12.111], [-7.962, 9.914, -11.98], [1.968, 2.862, -12.021], [-8.046, 5.629, -10.106], [-1.968, 1.455, -10.073], [-3.98, 5.679, -10.003], [-1.99, 7.144, -10.098], [-6.03, 7.039, -10.008], [0.024, 5.738, -10.008], [-10.025, 7.101, -10.01], [-8.012, 11.346, -9.984], [-6.028, 8.491, -8.028], [-1.978, 2.844, -8.037], [-2.01, 8.529, -8.051], [-3.991, 4.249, -8.015], [-8.044, 4.254, -8.052], [0.016, 4.283, -8.028], [2.013, 2.842, -8.012], [-8.023, 9.926, -7.998], [-6.02, 7.095, -6.02], [-2.007, 7.095, -6.02], [-10.033, 7.095, -6.02], [-2.007, 1.419, -6.02], [-8.027, 5.676, -6.02], [-4.013, 5.676, -6.02], [0.0, 0.0, -6.02], [0.0, 5.676, -6.02], [-8.027, 4.257, -4.013], [-4.013, 4.257, -4.013], [-8.027, 9.932, -4.013], [0.0, 4.257, -4.013], [-6.02, 8.514, -4.013], [-6.02, 2.838, -4.013], [2.007, 2.838, -4.013], [-2.007, 2.838, -4.013], [-6.02, 7.095, -2.007], [-2.007, 7.095, -2.007], [-10.033, 7.095, -2.007], [-2.007, 1.419, -2.007], [-8.027, 5.676, -2.007], [-4.013, 5.676, -2.007], [0.0, 0.0, -2.007], [0.0, 5.676, -2.007], [-8.027, 4.257, 0.0], [-4.013, 4.257, 0.0], [-8.027, 9.932, 0.0], [0.0, 4.257, 0.0], [-6.02, 8.514, 0.0], [-6.02, 2.838, 0.0], [2.007, 2.838, 0.0], [-2.007, 2.838, 0.0], [-6.02, 7.095, 2.007], [-2.007, 7.095, 2.007], [-10.033, 7.095, 2.007], [-2.007, 1.419, 2.007], [-8.027, 5.676, 2.007], [-4.013, 5.676, 2.007], [0.0, 0.0, 2.007], [0.0, 5.676, 2.007], [-8.027, 4.257, 4.013], [-4.013, 4.257, 4.013], [-8.027, 9.932, 4.013], [0.0, 4.257, 4.013], [-6.02, 8.514, 4.013], [-6.02, 2.838, 4.013], [2.007, 2.838, 4.013], [-2.007, 2.838, 4.013], [-6.02, 7.095, 6.02], [-2.007, 7.095, 6.02], [-10.033, 7.095, 6.02], [-2.007, 1.419, 6.02], [-8.027, 5.676, 6.02], [-4.013, 5.676, 6.02], [0.0, 0.0, 6.02], [0.0, 5.676, 6.02], [-0.007, 4.252, 8.01], [-2.011, 2.845, 7.998], [-4.006, 4.28, 8.028], [-8.057, 9.924, 8.036], [-8.022, 4.241, 8.046], [-6.042, 8.522, 8.017], [-6.002, 2.84, 8.051], [-10.051, 8.486, 8.028], [-0.008, 5.669, 10.007], [-2.021, 1.424, 9.981], [-4.006, 5.732, 10.008], [-10.058, 7.027, 10.004], [-6.054, 7.098, 10.01], [-8.041, 5.626, 10.088], [-8.067, 11.311, 10.072], [-1.988, 7.139, 10.104], [0.04, 4.224, 12.013], [-2.075, 2.856, 11.976], [-3.964, 4.488, 12.106], [-8.167, 9.827, 12.068], [-10.119, 8.266, 12.096], [-5.908, 2.916, 12.141], [-8.057, 4.338, 12.303], [-6.078, 8.349, 12.163], [1.039, 6.417, 13.259], [-6.77, 6.484, 13.755], [-3.817, 5.773, 14.187], [-10.149, 7.034, 14.207], [2.509, 4.539, 14.331], [-4.53, 2.506, 14.397], [-3.114, 8.374, 14.389], [-6.864, 10.029, 14.277], [-1.191, 2.244, 14.35], [-0.677, 4.903, 14.406], [-8.488, 5.02, 15.069], [-5.335, 7.686, 15.594], [-5.708, 4.635, 15.695], [-8.262, 8.284, 15.74], [0.822, 3.176, 15.902], [-2.704, 3.882, 15.875], [0.994, 6.494, 15.952], [-1.977, 6.591, 16.029], [-0.031, 0.428, 15.906], [-6.39, 9.709, 16.993], [-3.4, 8.796, 17.166], [-7.092, 6.348, 17.21], [-4.6, 2.778, 17.34], [2.3, 4.717, 17.476], [-0.577, 4.843, 17.551], [-1.258, 2.188, 17.524], [-9.764, 6.693, 17.114], [-4.097, 5.846, 17.386], [-2.092, 6.877, 18.921], [-2.774, 4.002, 18.912], [0.842, 6.704, 18.932], [-5.334, 7.749, 18.757], [-5.864, 4.571, 18.936], [-8.274, 8.415, 18.715], [-8.701, 4.914, 18.844], [0.924, 2.905, 18.831], [-11.682, 5.726, 18.754], [-4.558, 2.862, 20.535], [-0.537, 4.839, 20.256], [-1.017, 1.837, 20.325], [-3.454, 8.678, 20.526], [-4.071, 5.862, 20.479], [-6.546, 9.546, 20.392], [-7.208, 6.542, 20.323], [2.384, 4.712, 20.272], [-9.916, 6.804, 20.464], [-1.912, 6.672, 21.862], [-2.33, 3.71, 21.868], [1.012, 6.502, 21.872], [-5.459, 7.66, 22.032], [-6.005, 4.797, 21.972], [-8.406, 8.456, 21.906], [-8.848, 4.957, 22.106], [0.791, 3.127, 21.84], [-11.785, 5.629, 22.06]]}}, {"contact_face": "(110)", "contact_strains_percent": [4.3, 4.3], "area_angstrom2": 45.6, "formula": "Ag21Ge52Zn21", "electron_barrier_eV": 0.63, "hole_barrier_eV": 0.02, "interface_energy_J_per_m2": 0.71, "k_mesh": [6, 4, 1], "largest_force_eV_per_angstrom": 0.048, "relaxation_settled": true, "thickest_mixed_layer_angstrom": 0.0, "contact_atoms": 42, "contact_atoms_over_3.6_angstrom_from_the_semiconductors": 30, "structure_from_the_learned_potential": {"lattice_angstrom": [[0.0, 5.676, 0.0], [-8.027, 0.0, 0.0], [-1.059, 1.533, 41.484]], "species": ["Zn", "Zn", "Zn", "Ag", "Ag", "Ag", "Zn", "Ag", "Ag", "Zn", "Zn", "Ag", "Ge", "Ge", "Ge", "Ge", "Ge", "Ge", "Ge", "Ge", "Ge", "Ge", "Ge", "Ge", "Ge", "Ge", "Ge", "Ge", "Ge", "Ge", "Ge", "Ge", "Ge", "Ge", "Ge", "Ge", "Ge", "Ge", "Ge", "Ge", "Ge", "Ge", "Ge", "Ge", "Ge", "Ge", "Ge", "Ge", "Ge", "Ge", "Ge", "Ge", "Ge", "Ge", "Ge", "Ge", "Ge", "Ge", "Ge", "Ge", "Ge", "Ge", "Ge", "Ge", "Ag", "Zn", "Zn", "Ag", "Ag", "Zn", "Ag", "Ag", "Ag", "Zn", "Zn", "Zn", "Zn", "Zn", "Zn", "Ag", "Ag", "Ag", "Zn", "Zn", "Zn", "Ag", "Ag", "Ag", "Zn", "Zn", "Zn", "Ag", "Ag", "Ag"], "cartesian_positions_angstrom": [[-0.097, 5.491, -16.508], [-5.902, 1.622, -16.512], [-3.018, 3.54, -16.393], [-3.032, 0.726, -16.399], [-5.524, 4.568, -16.375], [-0.493, 2.553, -16.427], [-7.038, 3.548, -14.5], [-1.491, 4.68, -14.447], [-4.546, 2.43, -14.431], [-1.814, 1.678, -14.231], [-4.196, 5.446, -14.197], [-7.026, 0.709, -14.052], [-6.022, 2.759, -12.123], [-8.013, 4.339, -12.126], [-1.996, 2.82, -12.088], [-4.008, 4.274, -12.074], [-8.022, 5.684, -10.059], [-6.02, 1.412, -10.057], [-2.001, 1.426, -10.052], [-4.011, 5.674, -10.045], [-6.017, 2.836, -8.042], [0.0, 4.259, -8.043], [-2.006, 2.831, -8.031], [-4.01, 4.262, -8.03], [-6.02, 1.419, -6.02], [-2.007, 1.419, -6.02], [-4.013, 0.0, -6.02], [0.0, 0.0, -6.02], [-4.013, 4.257, -4.013], [0.0, 4.257, -4.013], [-2.007, 2.838, -4.013], [-6.02, 2.838, -4.013], [-2.007, 1.419, -2.007], [-6.02, 1.419, -2.007], [0.0, 0.0, -2.007], [-4.013, 0.0, -2.007], [0.0, 4.257, 0.0], [-4.013, 4.257, 0.0], [-6.02, 2.838, 0.0], [-2.007, 2.838, 0.0], [-6.02, 1.419, 2.007], [-2.007, 1.419, 2.007], [-4.013, 0.0, 2.007], [0.0, 0.0, 2.007], [-4.013, 4.257, 4.013], [0.0, 4.257, 4.013], [-2.007, 2.838, 4.013], [-6.02, 2.838, 4.013], [-2.007, 1.419, 6.02], [-6.02, 1.419, 6.02], [0.0, 0.0, 6.02], [-4.013, 0.0, 6.02], [-0.001, 4.263, 8.032], [-4.017, 4.259, 8.044], [-6.024, 2.831, 8.032], [-2.007, 2.837, 8.041], [-0.008, 5.672, 10.052], [-6.023, 1.421, 10.05], [-4.014, 5.685, 10.06], [-2.013, 1.413, 10.057], [-0.004, 4.276, 12.086], [-6.021, 2.818, 12.081], [-4.002, 4.326, 12.116], [-2.012, 2.75, 12.131], [-3.012, 0.751, 14.033], [-0.202, 5.422, 14.229], [-5.841, 1.68, 14.222], [-5.493, 4.688, 14.401], [-0.523, 2.417, 14.441], [-2.986, 3.61, 14.504], [-4.452, 2.496, 16.389], [-1.46, 4.5, 16.45], [-6.991, 0.675, 16.412], [-6.959, 3.521, 16.357], [-4.077, 5.424, 16.459], [-1.862, 1.564, 16.509], [-0.166, 5.348, 18.638], [-5.67, 1.567, 18.607], [-2.911, 3.397, 18.517], [-0.276, 2.509, 18.523], [-5.525, 4.426, 18.54], [-2.951, 0.543, 18.703], [-6.903, 3.463, 20.652], [-4.28, 5.32, 20.821], [-1.581, 1.549, 20.716], [-6.931, 0.612, 20.806], [-4.252, 2.497, 20.7], [-1.583, 4.389, 20.747], [-5.525, 1.552, 22.895], [-2.998, 3.448, 22.878], [-0.224, 5.344, 22.975], [-5.644, 4.353, 22.908], [-2.845, 0.6, 22.941], [-0.25, 2.544, 22.762]]}, "structure_relaxed_in_r2scan": {"lattice_angstrom": [[0.0, 5.676, 0.0], [-8.027, 0.0, 0.0], [-1.037, 1.484, 41.561]], "species": ["Zn", "Zn", "Zn", "Ag", "Ag", "Ag", "Zn", "Ag", "Ag", "Zn", "Zn", "Ag", "Ge", "Ge", "Ge", "Ge", "Ge", "Ge", "Ge", "Ge", "Ge", "Ge", "Ge", "Ge", "Ge", "Ge", "Ge", "Ge", "Ge", "Ge", "Ge", "Ge", "Ge", "Ge", "Ge", "Ge", "Ge", "Ge", "Ge", "Ge", "Ge", "Ge", "Ge", "Ge", "Ge", "Ge", "Ge", "Ge", "Ge", "Ge", "Ge", "Ge", "Ge", "Ge", "Ge", "Ge", "Ge", "Ge", "Ge", "Ge", "Ge", "Ge", "Ge", "Ge", "Ag", "Zn", "Zn", "Ag", "Ag", "Zn", "Ag", "Ag", "Ag", "Zn", "Zn", "Zn", "Zn", "Zn", "Zn", "Ag", "Ag", "Ag", "Zn", "Zn", "Zn", "Ag", "Ag", "Ag", "Zn", "Zn", "Zn", "Ag", "Ag", "Ag"], "cartesian_positions_angstrom": [[-0.177, 5.466, -16.559], [-5.829, 1.639, -16.553], [-3.011, 3.539, -16.378], [-3.022, 0.718, -16.381], [-5.557, 4.571, -16.366], [-0.467, 2.554, -16.42], [-7.042, 3.532, -14.446], [-1.456, 4.692, -14.413], [-4.57, 2.421, -14.393], [-1.82, 1.681, -14.209], [-4.168, 5.437, -14.179], [-7.02, 0.707, -14.111], [-6.044, 2.745, -12.091], [-8.011, 4.35, -12.094], [-1.997, 2.825, -12.07], [-4.032, 4.268, -12.056], [-8.025, 5.692, -10.035], [-6.021, 1.404, -10.031], [-2.007, 1.424, -10.045], [-4.013, 5.67, -10.038], [-6.019, 2.842, -8.035], [-0.002, 4.254, -8.036], [-2.008, 2.835, -8.03], [-4.011, 4.259, -8.025], [-6.02, 1.419, -6.02], [-2.007, 1.419, -6.02], [-4.013, 0.0, -6.02], [0.0, 0.0, -6.02], [-4.013, 4.257, -4.013], [0.0, 4.257, -4.013], [-2.007, 2.838, -4.013], [-6.02, 2.838, -4.013], [-2.007, 1.419, -2.007], [-6.02, 1.419, -2.007], [0.0, 0.0, -2.007], [-4.013, 0.0, -2.007], [0.0, 4.257, 0.0], [-4.013, 4.257, 0.0], [-6.02, 2.838, 0.0], [-2.007, 2.838, 0.0], [-6.02, 1.419, 2.007], [-2.007, 1.419, 2.007], [-4.013, 0.0, 2.007], [0.0, 0.0, 2.007], [-4.013, 4.257, 4.013], [0.0, 4.257, 4.013], [-2.007, 2.838, 4.013], [-6.02, 2.838, 4.013], [-2.007, 1.419, 6.02], [-6.02, 1.419, 6.02], [0.0, 0.0, 6.02], [-4.013, 0.0, 6.02], [0.001, 4.258, 8.027], [-4.016, 4.252, 8.031], [-6.023, 2.835, 8.024], [-2.006, 2.842, 8.032], [-0.003, 5.667, 10.041], [-6.024, 1.42, 10.034], [-4.014, 5.69, 10.024], [-2.01, 1.403, 10.027], [-0.015, 4.268, 12.064], [-6.006, 2.822, 12.048], [-3.99, 4.341, 12.072], [-2.029, 2.738, 12.089], [-3.014, 0.756, 14.077], [-0.187, 5.411, 14.206], [-5.863, 1.688, 14.187], [-5.466, 4.704, 14.34], [-0.554, 2.403, 14.392], [-2.983, 3.615, 14.448], [-4.44, 2.498, 16.368], [-1.49, 4.51, 16.437], [-6.987, 0.681, 16.377], [-6.969, 3.53, 16.308], [-4.152, 5.406, 16.48], [-1.792, 1.6, 16.544], [-0.15, 5.364, 18.623], [-5.649, 1.512, 18.593], [-2.889, 3.363, 18.549], [-0.228, 2.536, 18.575], [-5.531, 4.349, 18.569], [-2.932, 0.512, 18.684], [-6.903, 3.48, 20.716], [-4.286, 5.292, 20.808], [-1.571, 1.546, 20.726], [-6.921, 0.629, 20.84], [-4.249, 2.469, 20.724], [-1.585, 4.378, 20.764], [-5.527, 1.574, 22.964], [-2.999, 3.447, 22.953], [-0.26, 5.345, 22.985], [-5.642, 4.402, 22.932], [-2.884, 0.593, 22.913], [-0.258, 2.536, 22.827]]}}], "notes_on_the_results": {"notes": ["at hole barriers under 0.02 eV the Fermi level is inside r²SCAN's own valence band, whose holes may hold the barrier up"]}, "run_times": ["structure search with the learned potential PET-MAD, 5 runs (94 to 187 atoms): 377 to 1,079 s each on 16 vCPUs (AMD EPYC, Intel Xeon).", "r²SCAN relaxation in our DFT code, 2 runs (187 atoms): 124 to 361 s each on 60 vCPUs (AMD EPYC, Intel Xeon).", "r²SCAN single point in our DFT code (187 atoms): 1,189 s on 60 vCPUs (AMD EPYC).", "r²SCAN relaxation in our DFT code, 2 runs (94 to 131 atoms): 126 to 129 s each on 16 vCPUs (AMD EPYC, Intel Xeon).", "r²SCAN single point in our DFT code, 2 runs (94 to 131 atoms): 280 to 323 s each on 16 vCPUs (Intel Xeon).", "r²SCAN single point in our DFT code (187 atoms): 216 s on 60 vCPUs (AMD EPYC)."]}